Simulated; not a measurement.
{"formula": "CsBrO3", "space_group": "R3m", "property": "infrared spectrum", "method": {"name": "r²SCAN, from the harmonic vibrations at Γ and the Born charges", "program": "dft", "known_error": "In our tests of r²SCAN on 200 measured infrared and Raman lines of 41 crystals, half of the frequencies were within 1.6% and nine in ten within 7%, soft ones worst, but no intensity was compared with a measurement."}, "notes": ["By symmetry, the optical modes are 3A1 + 4E, seen in both Raman and infrared spectra; and A2, seen in neither.", "Only a few kinds of bond are examined in naming a mode's motion, so it may also stretch others.", "The lines are at their harmonic, transverse frequencies. Stability away from Γ wasn't calculated. Intensities are areas, averaged over directions and for a mole of the formula as it's written. A relative one has the largest as 100, and is null where symmetry forbids the line. Brackets give the direction of the field that is absorbed. Only the main shares of the kinetic energy are given.", "The remaining notes are on the crystal's structure and ground state.", "The gap in r²SCAN is typically 20 to 30% too narrow, by our tests."], "structure": {"cell": {"a": 6.514, "c": 8.23}, "sites": [["Cs", "3a", 0, 0, 0], ["Br", "3a", 0, 0, 0.468], ["O", "9b", 0.1344, 0.8656, 0.3848]], "relaxed_in": "r²SCAN", "starting_structure": "a calculated one from the Materials Project"}, "values": {"infrared_active_lines": 7, "strongest_line_cm-1": 776, "its_intensity_km_per_mol": 995, "total_intensity_km_per_mol": 1363, "highest_polar_longitudinal_frequency_cm-1": 832, "lines": [{"frequency_cm-1": 75, "symmetry": "A1 (∥ c)", "relative_intensity": 2, "raman_active": true, "kinetic_energy": "Cs 49%, Br 32%, O 19%"}, {"frequency_cm-1": 84, "symmetry": "E (⊥ c)", "relative_intensity": 5, "raman_active": true, "kinetic_energy": "Cs 49%, Br 33%, O 18%"}, {"frequency_cm-1": 125, "symmetry": "A2", "relative_intensity": null, "raman_active": false, "kinetic_energy": "O 100%", "motion": "turns BrO₃ groups"}, {"frequency_cm-1": 142, "symmetry": "E (⊥ c)", "relative_intensity": 5, "raman_active": true, "kinetic_energy": "O 95%", "motion": "turns BrO₃ groups"}, {"frequency_cm-1": 350, "symmetry": "E (⊥ c)", "relative_intensity": 10, "raman_active": true, "kinetic_energy": "O 89%", "motion": "bends BrO₃ groups"}, {"frequency_cm-1": 414, "symmetry": "A1 (∥ c)", "relative_intensity": 10, "raman_active": true, "kinetic_energy": "O 74%, Br 26%", "motion": "bends BrO₃ groups"}, {"frequency_cm-1": 776, "symmetry": "E (⊥ c)", "relative_intensity": 100, "raman_active": true, "kinetic_energy": "O 80%, Br 20%", "motion": "stretches Br–O antisymmetrically"}, {"frequency_cm-1": 802, "symmetry": "A1 (∥ c)", "relative_intensity": 5, "raman_active": true, "kinetic_energy": "O 89%", "motion": "stretches Br–O symmetrically"}]}, "ground_state": {"method": "r²SCAN", "program": "dft", "energy_above_hull_meV_per_atom": 135, "magnetic_order": "none"}, "notes_on_the_results": {"notes": ["The Born charges, as means over directions and each element's atoms, are 1.34 for Cs, 2.44 for Br and −1.26 for O. A line's dipole needn't follow from the mean Born charges, since their principal values run from 1.35 to 2.98 for Br and from −2.08 to −0.79 for O."]}, "run_times": {"this_property": ["r²SCAN DFPT Γ-point phonons, permittivity and Born charges with their ground state (5 atoms, 108 k-points, further k-points of its own for the field's response): 45 s on 4 vCPUs (Intel Xeon)."]}}